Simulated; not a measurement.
{"series": "Ions by the loss of C5Me5 from Rh(C5Me5)L (L neutral), in the gas", "what_changes": "the ligand L", "about": "These values are gathered from the members' own records, and the series may have further members that aren't given here. A pair of members is compared in the methods that have both. The methods disagree on it if two put it in opposite orders, each by more than any stated margin, and it's otherwise too close to tell if one is within that margin. Signs are counted likewise. A percentage is null where the mean size is within the margin. Agreement between methods doesn't show that they're right.", "quantities": [{"quantity": "the threshold at 0 K of dissociative attachment, with the electron on what is lost, in eV", "methods_and_checks": ["A threshold is the least energy that an electron has to bring for the parts at rest, with no barrier or resonance calculated, and a negative one means that the step gives out energy. Single points in PySCF, in a triple-zeta basis with diffuse functions (quadruple zeta for CCSD(T)), on ωB97X-D3(BJ) structures, with a shared spin–orbit shift and, unless the value is vertical, zero-point energy. A member may never have been made. Each ion has the lowest form that any start reached. Other isomers weren't searched for, and may lie lower. Thresholds of attachment aren't checked against measurements."], "members": [{"member": "e⁻ + Rh(C5Me5)(cod) → Rh(cod) + C5Me5⁻ (L = cod, 1,5-cyclooctadiene)", "ωB97M-V": 2.69, "PBE0-D3(BJ)": 2.63, "r²SCAN-D4": 2.66, "B2GP-PLYP-D3(BJ)": 3.14}, {"member": "e⁻ + Rh(C5Me5)(C2H4) → Rh(C2H4) + C5Me5⁻ (L = C2H4, ethylene)", "ωB97M-V": 1.88, "PBE0-D3(BJ)": 1.93, "r²SCAN-D4": 2.12, "B2GP-PLYP-D3(BJ)": 2.36}, {"member": "e⁻ + Rh(C5Me5)(CO) → Rh(CO) + C5Me5⁻ (L = CO, carbonyl)", "note": "The methods disagree on the spin of Rh(C5Me5)(CO): the triplet is lower in r²SCAN-D4, by up to 0.02 eV. The relaxed Rh(C5Me5)(CO) is taken as the singlet in every method.", "ωB97M-V": 1.51, "PBE0-D3(BJ)": 1.64, "r²SCAN-D4": 1.83, "B2GP-PLYP-D3(BJ)": 1.99}], "agreement": {"margin": 0.05, "all methods": {"on_each_member's_sign": {"agree": 3, "disagree": 0}, "on_each_pair's_order": {"agree": 3, "disagree": 0}}, "PBE0-D3(BJ) against ωB97M-V": {"on_each_member's_sign": {"agree": 3, "disagree": 0}, "on_each_pair's_order": {"agree": 3, "disagree": 0}, "mean_difference": 0.04, "mean_absolute_difference_as_percent_of_the_mean_size": 3.9, "mean_absolute_difference_in_changes_between_members_as_percent_of_their_mean_size": 16.1}, "r²SCAN-D4 against ωB97M-V": {"on_each_member's_sign": {"agree": 3, "disagree": 0}, "on_each_pair's_order": {"agree": 3, "disagree": 0}, "mean_difference": 0.177, "mean_absolute_difference_as_percent_of_the_mean_size": 9.7, "mean_absolute_difference_in_changes_between_members_as_percent_of_their_mean_size": 29.7}, "B2GP-PLYP-D3(BJ) against ωB97M-V": {"on_each_member's_sign": {"agree": 3, "disagree": 0}, "on_each_pair's_order": {"agree": 3, "disagree": 0}, "mean_difference": 0.47, "mean_absolute_difference_as_percent_of_the_mean_size": 23.2, "mean_absolute_difference_in_changes_between_members_as_percent_of_their_mean_size": 2.5}}}, {"quantity": "the threshold at 0 K of dissociative ionisation, in eV", "methods_and_checks": ["A threshold is the least energy that an electron has to bring for the parts at rest, with no barrier or resonance calculated, and a negative one means that the step gives out energy. Single points in PySCF, in a triple-zeta basis with diffuse functions (quadruple zeta for CCSD(T)), on ωB97X-D3(BJ) structures, with a shared spin–orbit shift and, unless the value is vertical, zero-point energy. A member may never have been made. Each ion has the lowest form that any start reached. Other isomers weren't searched for, and may lie lower. The check that follows covers only the members that are marked as within it. On 16 measured thresholds of dissociative ionisation (of halomethanes, three hydrides and three carbonyls), ωB97M-V is off by a mean of 0.25 eV (2.1%), which passes the limit of 3% that was set beforehand, as do its trends."], "members": [{"member": "e⁻ + Rh(C5Me5)(cod) → Rh(cod)⁺ + C5Me5 + 2 e⁻ (L = cod, 1,5-cyclooctadiene)", "ωB97M-V": 9.91, "PBE0-D3(BJ)": 9.75, "r²SCAN-D4": 9.72, "B2GP-PLYP-D3(BJ)": 10.4}, {"member": "e⁻ + Rh(C5Me5)(C2H4) → Rh(C2H4)⁺ + C5Me5 + 2 e⁻ (L = C2H4, ethylene)", "ωB97M-V": 10.17, "PBE0-D3(BJ)": 10.23, "r²SCAN-D4": 10.44, "B2GP-PLYP-D3(BJ)": 10.87}, {"member": "e⁻ + Rh(C5Me5)(CO) → Rh(CO)⁺ + C5Me5 + 2 e⁻ (L = CO, carbonyl)", "note": "The methods disagree on the spin of Rh(C5Me5)(CO): the triplet is lower in r²SCAN-D4, by up to 0.02 eV. The relaxed Rh(C5Me5)(CO) is taken as the singlet in every method.", "ωB97M-V": 10.45, "PBE0-D3(BJ)": 10.63, "r²SCAN-D4": 10.93, "B2GP-PLYP-D3(BJ)": 11.28}], "agreement": {"margin": 0.05, "all methods": {"on_each_member's_sign": {"agree": 3, "disagree": 0}, "on_each_pair's_order": {"agree": 3, "disagree": 0}}, "PBE0-D3(BJ) against ωB97M-V": {"on_each_member's_sign": {"agree": 3, "disagree": 0}, "on_each_pair's_order": {"agree": 3, "disagree": 0}, "mean_difference": 0.0267, "mean_absolute_difference_as_percent_of_the_mean_size": 1.3, "mean_absolute_difference_in_changes_between_members_as_percent_of_their_mean_size": 63.0}, "r²SCAN-D4 against ωB97M-V": {"on_each_member's_sign": {"agree": 3, "disagree": 0}, "on_each_pair's_order": {"agree": 3, "disagree": 0}, "mean_difference": 0.187, "mean_absolute_difference_as_percent_of_the_mean_size": 3.1, "mean_absolute_difference_in_changes_between_members_as_percent_of_their_mean_size": 124.1}, "B2GP-PLYP-D3(BJ) against ωB97M-V": {"on_each_member's_sign": {"agree": 3, "disagree": 0}, "on_each_pair's_order": {"agree": 3, "disagree": 0}, "mean_difference": 0.673, "mean_absolute_difference_as_percent_of_the_mean_size": 6.6, "mean_absolute_difference_in_changes_between_members_as_percent_of_their_mean_size": 63.0}}}, {"quantity": "the threshold at 0 K of dissociative attachment, with the electron on what remains, in eV", "methods_and_checks": ["A threshold is the least energy that an electron has to bring for the parts at rest, with no barrier or resonance calculated, and a negative one means that the step gives out energy. Single points in PySCF, in a triple-zeta basis with diffuse functions (quadruple zeta for CCSD(T)), on ωB97X-D3(BJ) structures, with a shared spin–orbit shift and, unless the value is vertical, zero-point energy. A member may never have been made. Each ion has the lowest form that any start reached. Other isomers weren't searched for, and may lie lower. Thresholds of attachment aren't checked against measurements."], "members": [{"member": "e⁻ + Rh(C5Me5)(cod) → Rh(cod)⁻ + C5Me5 (L = cod, 1,5-cyclooctadiene)", "note": "The methods disagree on the spin of Rh(cod)⁻: the triplet is lower in PBE0-D3(BJ) and r²SCAN-D4, by up to 0.18 eV. The relaxed Rh(cod)⁻ is taken as the singlet in every method.", "ωB97M-V": 3.93, "PBE0-D3(BJ)": 3.85, "r²SCAN-D4": 3.71, "B2GP-PLYP-D3(BJ)": 4.16}, {"member": "e⁻ + Rh(C5Me5)(C2H4) → Rh(C2H4)⁻ + C5Me5 (L = C2H4, ethylene)", "note": "In ωB97M-V, Rh(C2H4)⁻ is a mixture of spins (⟨S²⟩ is 0.53, against 0.00 for a pure singlet), and no energy is corrected for that.", "ωB97M-V": 2.84, "PBE0-D3(BJ)": 2.67, "r²SCAN-D4": 2.62, "B2GP-PLYP-D3(BJ)": 3.39}, {"member": "e⁻ + Rh(C5Me5)(CO) → Rh(CO)⁻ + C5Me5 (L = CO, carbonyl)", "note": "The methods disagree on the spin of Rh(C5Me5)(CO): the triplet is lower in r²SCAN-D4, by up to 0.02 eV. The relaxed Rh(C5Me5)(CO) is taken as the singlet in every method.", "ωB97M-V": 1.92, "PBE0-D3(BJ)": 1.66, "r²SCAN-D4": 1.58, "B2GP-PLYP-D3(BJ)": 1.72}], "agreement": {"margin": 0.05, "all methods": {"on_each_member's_sign": {"agree": 3, "disagree": 0}, "on_each_pair's_order": {"agree": 3, "disagree": 0}}, "PBE0-D3(BJ) against ωB97M-V": {"on_each_member's_sign": {"agree": 3, "disagree": 0}, "on_each_pair's_order": {"agree": 3, "disagree": 0}, "mean_difference": -0.17, "mean_absolute_difference_as_percent_of_the_mean_size": 5.9, "mean_absolute_difference_in_changes_between_members_as_percent_of_their_mean_size": 9.0}, "r²SCAN-D4 against ωB97M-V": {"on_each_member's_sign": {"agree": 3, "disagree": 0}, "on_each_pair's_order": {"agree": 3, "disagree": 0}, "mean_difference": -0.26, "mean_absolute_difference_as_percent_of_the_mean_size": 9.0, "mean_absolute_difference_in_changes_between_members_as_percent_of_their_mean_size": 6.0}, "B2GP-PLYP-D3(BJ) against ωB97M-V": {"on_each_member's_sign": {"agree": 3, "disagree": 0}, "on_each_pair's_order": {"agree": 3, "disagree": 0}, "mean_difference": 0.193, "mean_absolute_difference_as_percent_of_the_mean_size": 11.3, "mean_absolute_difference_in_changes_between_members_as_percent_of_their_mean_size": 37.3}}}]}